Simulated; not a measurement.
{"material": "amorphous SiO₂/largely crystalline HfO₂ with an oxide layer of 75% Dy and 25% Sn", "family": "dipole layers between amorphous silica and largely crystalline hafnia", "design": {"dopant": "Dy", "codopant": "Sn", "share": 25}, "added_cations_1e14_per_cm2": {"Dy": 5.44, "Sn": 1.81}, "method": "Learned potentials made this structure. NEP89 quenched the two films, and PET-MAD relaxed them, and then, with every mass set to 25 u, melted the middle of the stack at 5000 K, held it at 3200 K for 4.5 ps, cooled it to 1400 K in 9 ps and then to 100 K, and relaxed it. r²SCAN in our DFT code at 500 eV (PAW, Γ point, dipole correction) then relaxed it for up to 12 steps, towards 0.12 eV/Å. Atoms tagged 0 stayed where the potentials put them, and those tagged 2 moved as one body. The undoped stacks' and crystalline oxides' values were calculated beforehand in our DFT code, with the same PAW files. A threshold shift is the vacuum step of a blank, which is the same stack with a layer of HfO₂, less this stack's. The learned potential is poor for open 4f shells, so it melted Y in place of Dy, and only the DFT relaxation tells the two apart. There Dy is trivalent, with its 4f electrons held in the core, so their levels are left out of the gap.", "check_against_measurements": "This method missed its check: for six elements, differences between mean shifts were 0.32 V off, where 0.25 was allowed and predicting no change gives 0.44. That supports a large change's direction, and not its size. The other quantities are unchecked. Measured with Dy alone, in other stacks: about −0.25 V from a 1 nm cap, of which an unknown share reached the interface (Van Elshocht et al., Journal of Vacuum Science and Technology B 27, 209, 2009). No measured shift was compared for Sn.", "limits": "There is no silicon channel, gate metal or fixed charge, and the layer was put at the interface by hand. The potentials have no explicit long-range electrostatics. PET-MAD's energies favour large dipoles more than r²SCAN's do, so it probably exaggerates differences between layers. The slab's free faces can set its gap. The melt's height is fixed by an assumed volume for each oxide, which the added thickness mostly repeats.", "note": "This is one small glass. Its step scatters from glass to glass by 0.6 to 1.2 V, depending on the layer, so only the mean of many is a prediction. A state's shares are as our DFT code divides it among the atoms, and another division would give other shares.", "caution": "Some of these results are doubtful; see the notes after them.", "zero_of_the_shifts": "The blank only adds HfO₂ to HfO₂, which should shift nothing, yet its vacuum step lies 0.26 ± 0.05 V from that of the stack with no layer, for an unknown cause. So the zero of these shifts is unsure by about that much, and those from the blank were mostly more negative than the measured ones. This layer's mean shift is negative from the blank and positive from the stack with no layer, so the calculation doesn't show which way it moves a threshold.", "threshold_shift_of_all_cells_V": {"mean": -0.245, "standard_error": 0.073, "cells": 123, "mean_from_the_stack_with_no_layer": 0.01}, "r2SCAN": {"vacuum_step_hafnia_less_silica_eV": -2.061, "slab_gap_eV": 3.806, "highest_filled_state_shares": {"O": 0.96, "Si": 0.02, "Hf": 0.0, "Dy": 0.02, "Sn": 0.0}, "lowest_empty_state_shares": {"O": 0.57, "Si": 0.02, "Hf": 0.18, "Dy": 0.03, "Sn": 0.19}, "threshold_shift_V": 0.722, "largest_force_left_eV_per_angstrom": 0.379, "dopants": {"Dy": {"effective_coordination_number": 5.28, "oxygen_bond_angstrom": 2.259, "share_of_its_oxygens_on_Si": 0.45, "share_of_its_oxygens_on_Hf": 0.59}, "Sn": {"effective_coordination_number": 5.11, "oxygen_bond_angstrom": 2.025, "share_of_its_oxygens_on_Si": 0.27, "share_of_its_oxygens_on_Hf": 0.73}}, "Si_O_Si_bridges": 42, "oxygens_on_one_Si": 12, "O_O_bonds": 0}, "structure_from_the_learned_potentials": {"cell_angstrom": [10.5, 10.5, 30.0], "elements": "O Si O O O O Si O O O Si O O O Si O O Si O Si O Si O O O Si O Si Si O Si Si O O O O Si O O O O O Si O O O O O Si Si Si Si O O O O O O O O Si O O Si Si Si O O Si O Si O Hf O O O Hf Hf Hf O O O Hf Hf O O O Hf Hf O O Hf O O O O Hf O O Hf Hf Hf O O O O O O Hf O Hf O O O O O Hf O Hf Hf O Hf O Hf O O O O O O Hf O Hf O O O O O Hf Hf O O O O O O O O O O Dy O Dy O Dy O Sn Dy Sn O O O Dy O Dy", "tags": "101011110110010110111010100010111101110000100001001010100100000101101100222222211122122112121111122112221122211121212121212121212211221212111211111111111111111111111", "positions_angstrom": [[1.071, 1.021, 13.843], [9.276, 6.598, 9.12], [2.911, 0.216, 11.55], [2.996, 5.014, 5.403], [7.54, 2.322, 11.283], [6.885, 7.366, 11.932], [0.08, 7.11, 13.461], [6.481, 9.3, 13.613], [1.563, 6.036, 7.134], [8.505, 6.025, 10.381], [0.576, 2.409, 13.049], [9.256, 2.443, 7.687], [2.486, 1.594, 9.127], [4.93, 9.091, 11.488], [8.118, 1.306, 7.576], [7.332, 10.081, 11.209], [3.768, 5.62, 12.421], [5.619, 5.34, 8.674], [4.505, 1.193, 14.058], [4.157, 10.31, 10.658], [10.03, 6.104, 14.597], [3.418, 9.474, 7.657], [1.123, 3.609, 13.975], [8.483, 7.932, 8.601], [2.78, 2.104, 16.5], [4.455, 5.193, 6.106], [5.246, 6.572, 5.743], [1.819, 4.564, 6.47], [5.144, 2.694, 13.692], [4.248, 5.209, 7.763], [6.71, 9.246, 15.206], [1.718, 2.833, 10.015], [0.289, 8.469, 14.356], [1.484, 6.706, 12.778], [0.328, 7.123, 9.066], [7.893, 4.792, 12.528], [6.455, 8.942, 12.033], [2.866, 3.925, 10.452], [0.644, 3.569, 8.974], [4.739, 2.2, 7.82], [10.146, 8.079, 6.692], [4.772, 8.794, 7.081], [8.113, 6.296, 11.903], [6.522, 4.073, 8.155], [7.016, 1.912, 6.542], [3.622, 9.763, 9.259], [6.17, 6.789, 8.201], [5.274, 0.991, 10.526], [5.922, 2.996, 7.064], [5.887, 7.631, 6.828], [6.894, 1.036, 10.524], [8.675, 8.676, 7.176], [9.408, 2.605, 13.119], [8.685, 10.321, 7.224], [0.982, 2.408, 11.429], [0.257, 4.085, 6.367], [2.465, 3.141, 6.991], [9.378, 7.184, 12.407], [2.119, 8.528, 7.51], [7.323, 1.287, 8.991], [10.026, 3.853, 7.82], [3.101, 0.407, 6.924], [5.366, 3.873, 5.804], [4.138, 4.462, 11.316], [0.922, 7.451, 7.573], [7.933, 3.121, 12.644], [4.76, 3.243, 12.186], [9.201, 5.213, 8.221], [2.92, 6.455, 13.5], [5.207, 5.133, 10.242], [3.167, 1.871, 7.672], [7.318, 8.254, 6.338], [9.694, 2.458, 23.068], [8.339, 9.462, 24.528], [3.088, 5.958, 24.538], [8.338, 5.957, 24.53], [9.707, 5.956, 23.061], [7.037, 4.205, 24.167], [9.706, 9.459, 23.059], [10.072, 4.316, 19.327], [4.12, 0.514, 18.804], [4.176, 9.496, 20.965], [1.792, 7.707, 24.168], [7.044, 7.708, 24.159], [1.7, 5.904, 20.413], [8.28, 0.722, 22.578], [5.889, 2.46, 24.596], [10.428, 2.333, 18.97], [8.196, 7.837, 20.496], [3.03, 4.2, 22.587], [4.095, 7.967, 18.875], [1.784, 0.71, 24.175], [8.163, 2.82, 18.801], [1.306, 0.706, 18.635], [2.837, 9.699, 15.928], [9.762, 6.147, 17.03], [5.478, 9.461, 19.462], [0.636, 2.458, 24.597], [5.559, 4.205, 22.783], [5.672, 2.724, 19.302], [2.859, 4.234, 20.495], [4.454, 5.958, 23.065], [0.311, 4.205, 22.785], [5.899, 5.963, 24.588], [4.671, 3.7, 14.818], [6.621, 0.625, 18.896], [3.043, 7.71, 22.584], [5.558, 0.712, 22.783], [4.442, 2.459, 23.074], [10.122, 2.388, 16.855], [2.769, 0.792, 20.259], [4.233, 6.05, 20.829], [5.9, 9.456, 24.589], [9.278, 0.545, 18.845], [5.569, 7.709, 22.771], [1.68, 2.642, 20.154], [7.037, 0.711, 24.167], [4.166, 2.449, 20.841], [4.454, 9.46, 23.067], [0.186, 9.439, 19.092], [3.08, 2.461, 24.556], [2.745, 7.772, 20.389], [8.281, 4.199, 22.579], [8.294, 4.079, 20.44], [0.647, 5.961, 24.592], [9.528, 2.316, 20.929], [3.088, 9.461, 24.539], [6.886, 2.442, 20.926], [0.31, 0.712, 22.784], [3.029, 0.722, 22.589], [3.657, 7.786, 16.012], [1.685, 9.544, 20.565], [1.786, 4.205, 24.174], [8.331, 2.46, 24.547], [1.509, 7.816, 18.694], [0.321, 7.708, 22.775], [1.578, 4.922, 17.5], [8.294, 7.71, 22.574], [8.017, 0.788, 20.487], [0.377, 6.061, 18.714], [9.478, 9.496, 20.9], [0.646, 9.455, 24.591], [6.587, 7.597, 19.252], [8.975, 5.987, 20.941], [4.61, 6.211, 17.043], [3.57, 7.931, 13.931], [6.812, 2.658, 13.734], [10.388, 9.441, 16.973], [5.336, 8.798, 15.999], [4.092, 4.201, 18.877], [7.88, 1.563, 17.132], [5.749, 2.535, 17.29], [3.61, 4.199, 16.55], [6.939, 9.533, 20.846], [2.906, 10.191, 13.519], [6.871, 0.235, 15.802], [9.709, 7.835, 15.992], [0.28, 4.43, 15.779], [5.212, 6.126, 18.965], [6.525, 4.686, 19.544], [9.492, 7.756, 19.009], [7.852, 8.201, 15.592], [1.142, 0.73, 16.203], [2.755, 5.978, 15.083], [4.538, 0.873, 16.397]]}, "structure_after_r2SCAN": {"cell_angstrom": [10.5, 10.5, 30.0], "elements": "O Si O O O O Si O O O Si O O O Si O O Si O Si O Si O O O Si O Si Si O Si Si O O O O Si O O O O O Si O O O O O Si Si Si Si O O O O O O O O Si O O Si Si Si O O Si O Si O Hf O O O Hf Hf Hf O O O Hf Hf O O O Hf Hf O O Hf O O O O Hf O O Hf Hf Hf O O O O O O Hf O Hf O O O O O Hf O Hf Hf O Hf O Hf O O O O O O Hf O Hf O O O O O Hf Hf O O O O O O O O O O Dy O Dy O Dy O Sn Dy Sn O O O Dy O Dy", "tags": "101011110110010110111010100010111101110000100001001010100100000101101100222222211122122112121111122112221122211121212121212121212211221212111211111111111111111111111", "positions_angstrom": [[1.064, 1.237, 13.751], [9.276, 6.598, 9.12], [2.992, 0.155, 11.537], [2.996, 5.014, 5.403], [7.492, 2.47, 11.224], [7.099, 7.535, 12.109], [0.202, 7.337, 13.221], [6.4, 9.511, 13.63], [1.563, 6.036, 7.134], [8.381, 6.055, 10.321], [0.542, 2.594, 12.952], [9.256, 2.443, 7.687], [2.486, 1.594, 9.127], [5.08, 9.051, 11.385], [8.118, 1.306, 7.576], [7.426, 10.222, 11.293], [3.825, 5.723, 12.416], [5.619, 5.34, 8.674], [4.46, 1.398, 13.943], [4.237, 10.268, 10.638], [10.094, 6.452, 14.428], [3.418, 9.474, 7.657], [1.012, 3.846, 13.84], [8.483, 7.932, 8.601], [2.838, 2.592, 16.299], [4.455, 5.193, 6.106], [5.246, 6.572, 5.743], [1.819, 4.564, 6.47], [5.146, 2.85, 13.544], [4.248, 5.209, 7.763], [6.81, 9.627, 15.184], [1.752, 2.877, 9.978], [0.391, 8.789, 13.989], [1.654, 6.946, 12.672], [0.328, 7.123, 9.066], [7.986, 4.912, 12.535], [6.542, 9.065, 12.075], [2.863, 4.013, 10.415], [0.644, 3.569, 8.974], [4.739, 2.2, 7.82], [10.146, 8.079, 6.692], [4.772, 8.794, 7.081], [8.214, 6.395, 11.857], [6.522, 4.073, 8.155], [7.016, 1.912, 6.542], [3.622, 9.763, 9.259], [6.17, 6.789, 8.201], [5.303, 0.994, 10.534], [5.922, 2.996, 7.064], [5.887, 7.631, 6.828], [6.914, 1.11, 10.532], [8.675, 8.676, 7.176], [9.379, 2.645, 13.021], [8.685, 10.321, 7.224], [0.992, 2.484, 11.373], [0.257, 4.085, 6.367], [2.465, 3.141, 6.991], [9.603, 7.209, 12.084], [2.119, 8.528, 7.51], [7.323, 1.287, 8.991], [10.026, 3.853, 7.82], [3.101, 0.407, 6.924], [5.366, 3.873, 5.804], [4.131, 4.578, 11.273], [0.922, 7.451, 7.573], [7.94, 3.248, 12.573], [4.804, 3.32, 12.03], [9.201, 5.213, 8.221], [2.999, 6.583, 13.506], [5.212, 5.238, 10.234], [3.167, 1.871, 7.672], [7.318, 8.254, 6.338], [9.691, 2.974, 22.68], [8.336, 9.978, 24.141], [3.085, 6.473, 24.151], [8.336, 6.473, 24.142], [9.704, 6.472, 22.674], [7.034, 4.721, 23.78], [9.704, 9.975, 22.672], [9.927, 4.756, 18.906], [4.034, 0.905, 18.447], [4.2, 9.932, 20.573], [1.789, 8.223, 23.781], [7.041, 8.224, 23.772], [1.661, 6.468, 20.304], [8.277, 1.238, 22.19], [5.886, 2.976, 24.209], [10.434, 2.806, 18.657], [8.186, 8.384, 20.129], [3.028, 4.716, 22.2], [4.044, 8.426, 18.404], [1.781, 1.226, 23.788], [8.033, 3.21, 18.511], [1.307, 1.215, 18.335], [2.906, 10.122, 15.833], [10.246, 6.7, 16.795], [5.478, 9.956, 19.051], [0.634, 2.974, 24.21], [5.556, 4.721, 22.396], [5.727, 3.212, 19.007], [2.759, 4.763, 19.987], [4.452, 6.474, 22.678], [0.308, 4.721, 22.397], [5.896, 6.479, 24.2], [4.729, 3.971, 14.567], [6.51, 1.166, 18.576], [3.04, 8.226, 22.196], [5.555, 1.228, 22.396], [4.439, 2.975, 22.687], [10.163, 2.951, 16.573], [2.77, 1.299, 19.935], [4.222, 6.602, 20.434], [5.897, 9.972, 24.202], [9.285, 1.049, 18.468], [5.566, 8.225, 22.384], [1.643, 3.108, 19.9], [7.034, 1.226, 23.779], [4.16, 2.923, 20.456], [4.451, 9.975, 22.68], [0.193, 9.956, 18.755], [3.077, 2.977, 24.169], [2.746, 8.296, 20.062], [8.278, 4.715, 22.192], [8.292, 4.57, 20.101], [0.644, 6.477, 24.204], [9.515, 2.814, 20.565], [3.085, 9.977, 24.152], [6.886, 2.963, 20.65], [0.308, 1.228, 22.397], [3.026, 1.237, 22.201], [3.786, 8.289, 16.118], [1.679, 10.06, 20.253], [1.783, 4.721, 23.787], [8.328, 2.976, 24.16], [1.475, 8.29, 18.46], [0.318, 8.224, 22.387], [1.745, 5.235, 17.844], [8.291, 8.226, 22.187], [7.995, 1.313, 20.08], [0.281, 6.576, 18.717], [9.471, 10.005, 20.529], [0.644, 9.971, 24.203], [6.56, 8.091, 18.937], [9.149, 6.528, 20.493], [4.814, 6.616, 16.73], [3.617, 8.044, 14.054], [6.832, 2.803, 13.698], [10.519, 9.92, 16.633], [5.45, 9.35, 16.128], [4.245, 4.694, 18.609], [7.857, 2.343, 16.582], [5.741, 3.089, 16.956], [3.846, 4.553, 16.34], [6.941, 10.048, 20.439], [2.712, 10.27, 13.493], [7.054, 0.644, 15.65], [9.868, 8.292, 15.711], [0.643, 4.932, 15.681], [5.264, 6.593, 18.668], [6.62, 5.231, 19.215], [9.419, 8.313, 18.6], [7.948, 8.554, 15.527], [1.174, 1.283, 16.002], [2.637, 5.972, 15.0], [4.572, 1.268, 16.197]]}, "notes_on_the_results": {"known_limit": "Where our DFT code holds a lanthanide's 4f shell in the core, it uses pslibrary's PAW files with an added f projector. That projector was set by agreement with VASP, so a repeat in VASP isn't wholly independent. "}, "run_times": ["melt and quench of 2 cells with the learned potential PET-MAD, 64 runs (165 atoms): 2,145 to 5,283 s each on 4 vCPUs (AMD EPYC, Intel Xeon).", "r²SCAN relaxation in our DFT code, 126 runs (165 atoms): 118 to 1,327 s each on 16 vCPUs (AMD EPYC, Intel Xeon).", "HSE06 single point in our DFT code, 4 runs (165 atoms): 868 to 1,175 s each on 16 vCPUs (AMD EPYC, Intel Xeon)."]}